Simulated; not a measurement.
{"formula": "BaAg2CuV2O8", "space_group": "P-1", "property": "dielectric response", "method": {"name": "r²SCAN finite displacements for the vibrations and the Born charges, by forces and Berry phases, and HSE06 perturbation theory for the electronic permittivity, at 0 K, in its magnetic order", "program": "dft", "known_error": "In our tests of this method on magnetic insulators in which HSE06 gave a value, most of them with a U, the electronic permittivity was typically 5% from the measured one (12 crystals, whose mean errors reached 10%), and the static one typically 7% (15, many measured at room temperature, whose mean errors reached 21%)."}, "notes": ["Perturbation theory here doesn't take r²SCAN with spin, so the electronic permittivity is HSE06's, on the same structure.", "The indices and the reflectance, at normal incidence, hold well below the gap and above the vibrations, and the polarisability is by Clausius and Mossotti's relation. A single permittivity is a mean over directions, and the single index and the reflectance follow from the mean electronic permittivity. The principal indices are listed lowest first, and the birefringence is their spread.", "Tensors have x along a and y in the plane of a and b, and a Born tensor is that of the atom at its site's listed position, with a row for each direction of the field. An element's sites are numbered in the structure's order.", "The listed frequencies are harmonic, at Γ and transverse, with each degenerate set given once. Stability away from Γ wasn't calculated.", "The remaining notes are on the crystal's structure and ground state.", "r²SCAN binds monovalent Cu in oxides too weakly against divalent Cu and the metal, by about 0.1 eV for each Cu atom in our test against measurement. So it makes Cu₂O unstable against CuO and Cu, though the real one is stable.", "r²SCAN can choose the wrong magnetic order, or give one to a crystal that really has none."], "caution": "Some of these results are doubtful; see the notes after them.", "values": {"static_permittivity": 11.5, "electronic_permittivity": 4.23, "ionic_permittivity": 7.28, "refractive_index": 2.06, "principal_refractive_indices": [2.026, 2.069, 2.076], "birefringence": 0.05, "reflectance_below_the_gap": 0.12, "electronic_polarisability_Å3_per_formula_unit": 23.7, "static_permittivity_tensor": [[11.2, -0.6, -0.11], [-0.6, 13.7, -1.14], [-0.11, -1.14, 9.54]], "electronic_permittivity_tensor": [[4.3, -0.01, 0.01], [-0.01, 4.1, -0.01], [0.01, -0.01, 4.29]], "born_charges_e": [{"site": "Ag1", "mean": 1.28, "tensor": [[1.22, -0.1, 0], [0.1, 1.29, -0.07], [0.01, 0.04, 1.34]]}, {"site": "Ag2", "mean": 1.28, "tensor": [[1.31, 0.14, 0.04], [-0.17, 1.3, -0.14], [-0.01, -0.06, 1.25]]}, {"site": "Ba", "mean": 2.85, "tensor": [[2.83, -0.04, -0.06], [-0.02, 2.87, 0.02], [0.03, -0.16, 2.84]]}, {"site": "Cu1", "mean": 2.27, "tensor": [[2.88, 0.32, 0.14], [-0.08, 1.75, 0.4], [-0.02, 0.17, 2.19]]}, {"site": "Cu2", "mean": 2.4, "tensor": [[2.95, -0.4, 0], [0.13, 2.04, 0.19], [0.04, 0.43, 2.21]]}, {"site": "V1", "mean": 4.06, "tensor": [[4.14, 0.08, -0.06], [0.04, 4.07, -0.11], [-0.11, -0.13, 3.96]]}, {"site": "V2", "mean": 3.91, "tensor": [[4.32, -0.15, -0.25], [0.04, 3.89, 0.04], [0.22, 0.04, 3.53]]}, {"site": "O1", "mean": -2.13, "tensor": [[-3.46, 0.52, 0.85], [0.46, -1.29, -0.19], [0.89, -0.3, -1.63]]}, {"site": "O2", "mean": -1.85, "tensor": [[-1.2, -0.36, 0.19], [-0.38, -2.88, 0.74], [0.13, 0.7, -1.47]]}, {"site": "O3", "mean": -1.97, "tensor": [[-1.32, 0.65, -0.16], [0.54, -3.43, 0.28], [-0.1, 0.26, -1.15]]}, {"site": "O4", "mean": -1.98, "tensor": [[-2.47, 1.17, 0.72], [1.03, -2.09, -0.48], [0.64, -0.41, -1.37]]}, {"site": "O5", "mean": -2.13, "tensor": [[-3.63, -0.82, -0.45], [-0.64, -1.54, -0.08], [-0.6, -0.14, -1.23]]}, {"site": "O6", "mean": -1.81, "tensor": [[-1.02, 0.06, -0.23], [0.04, -1.06, -0.3], [-0.43, -0.18, -3.36]]}, {"site": "O7", "mean": -2.02, "tensor": [[-2.44, -1.07, -0.69], [-1.01, -2.05, -0.46], [-0.72, -0.59, -1.57]]}, {"site": "O8", "mean": -1.84, "tensor": [[-1.2, -0.05, 0.01], [-0.05, -0.98, 0.45], [0.02, 0.63, -3.34]]}], "infrared_active_frequencies_cm-1": [47, 53, 68, 76, 80, 89, 92, 95, 101, 116, 125, 127, 136, 144, 146, 173, 181, 194, 209, 242, 251, 261, 273, 298, 319, 328, 336, 357, 364, 383, 397, 421, 432, 449, 734, 747, 759, 776, 808, 832, 850, 876], "permittivity_that_each_adds": [0.06, 0.0, 0.66, 0.22, 0.17, 0.07, 0.83, 0.92, 0.1, 0.18, 0.16, 0.33, 0.26, 0.17, 0.54, 0.12, 0.21, 0.03, 0.07, 0.09, 0.39, 0.01, 0.08, 0.03, 0.02, 0.02, 0.02, 0.03, 0.07, 0.03, 0.05, 0.06, 0.03, 0.02, 0.29, 0.21, 0.23, 0.17, 0.21, 0.01, 0.05, 0.05], "other_optical_frequencies_cm-1": [30, 44, 58, 60, 69, 82, 84, 89, 96, 118, 125, 135, 138, 144, 149, 166, 182, 193, 202, 239, 262, 324, 331, 340, 357, 362, 370, 381, 387, 396, 410, 718, 722, 779, 784, 835, 836, 859, 915], "highest_polar_longitudinal_frequency_cm-1": 926}, "structure": {"cell": {"a": 5.396, "b": 5.629, "c": 14.25, "alpha": 95.94, "beta": 90.85, "gamma": 117.09}, "sites": [["Ag", "2i", 0.2887, 0.5939, 0.0906], ["Ag", "2i", 0.3328, 0.6789, 0.5906], ["Ba", "2i", 0.0527, 0.0715, 0.7521], ["Cu", "1a", 0, 0, 0], ["Cu", "1b", 0, 0, 0.5], ["V", "2i", 0.3344, 0.6741, 0.3723], ["V", "2i", 0.3713, 0.7428, 0.875], ["O", "2i", 0.0746, 0.7512, 0.4153], ["O", "2i", 0.1831, 0.4551, 0.9242], ["O", "2i", 0.2586, 0.3542, 0.3902], ["O", "2i", 0.2811, 0.992, 0.9171], ["O", "2i", 0.2692, 0.1498, 0.1071], ["O", "2i", 0.2848, 0.6697, 0.7583], ["O", "2i", 0.3344, 0.0931, 0.5786], ["O", "2i", 0.3484, 0.7085, 0.2558]], "relaxed_in": "r²SCAN", "starting_structure": "a calculated one from the Materials Project"}, "ground_state": {"method": "r²SCAN", "program": "dft", "energy_above_hull_meV_per_atom": 13, "magnetic_order": "antiferromagnetic"}, "notes_on_the_results": {"notes": ["Of the 7.28 that the ions add to the mean permittivity, 0.92 comes from the vibration at 95 cm⁻¹ (kinetic energy 36% O, 21% Ag, 19% Ba, 14% V and 11% Cu), 0.83 from that at 92 cm⁻¹ (30% Ag, 27% O, 17% Cu, 13% Ba and 12% V) and 0.66 from that at 68 cm⁻¹ (41% Ag, 31% O, 14% Cu and 11% Ba). The polar vibrations' mean frequency, weighted by what each adds and taken over inverse squares, is 115 cm⁻¹. That leaves out those under 68 cm⁻¹, which together add only 0.06.", "The lowest optical vibration's kinetic energy is 37% Ag, 33% Ba, 17% O and 13% V, and the highest one's 73% O and 27% V.", "Where the gap without exact exchange is narrow or closed, as it is here, HSE06's electronic permittivity can be far off.", "The structure's symmetry forbids piezoelectricity.", "For comparison, the crystal was relaxed again and calculated wholly in PBEsol, with a U of 7 eV on Cu and 2.4 eV on V. Its volume there is 2.2% smaller. Its gap on the k-mesh is then 0.92 eV. That gives a mean electronic permittivity of 5.46 and a static one of 13.4, with the lowest vibration at 33 cm⁻¹. That relaxation, and any run in PBEsol with phonons or Berry phases, count in this record's times, but not in its values.", "The remaining notes are on the crystal's structure and ground state.", "Without a U, the gap in r²SCAN of a compound with moments on an open d shell can be several times too narrow."]}, "run_times": {"this_property": ["r²SCAN finite-difference Γ-point phonons with their ground state (56 atoms, 36 k-points, spin-polarised): 3.4 h on 16 vCPUs (Intel Xeon).", "r²SCAN single point with Berry-phase polarisation, 85 runs (56 atoms, 84 k-points, spin-polarised): 2.6 to 13 min each on 16 vCPUs, summing to 7.8 h.", "HSE06 single point (56 atoms, 12 k-points, spin-polarised): 2.5 min on 16 vCPUs (AMD EPYC).", "HSE06 DFPT permittivity and Born charges with their ground state (56 atoms, 12 k-points, further k-points of its own for the field's response, spin-polarised): 46 min on 32 vCPUs (Intel Xeon).", "PBEsol+U single point, 4 runs (56 atoms, spin-polarised): from 26 s (16 k-points) to 3.8 min (60 k-points) on 16 vCPUs, summing to 6.2 min.", "PBEsol+U search for the lowest filling of the orbitals (56 atoms, 4 k-points, spin-polarised, light settings): 73 s on 4 vCPUs (AMD EPYC).", "PBEsol+U relaxation, 2 runs (56 atoms, spin-polarised): 68 s (24 k-points, 2 steps) and 77 s (16 k-points, 7 steps) on 16 vCPUs (Intel Xeon).", "PBEsol+U single point with band energies, 2 runs (56 atoms, 60 k-points, spin-polarised): 2.9 min (bands at 60 k-points) and 3.7 min (bands at 106 k-points) on 16 vCPUs (Intel Xeon).", "PBEsol+U DFPT Γ-point phonons, permittivity and Born charges with their ground state (56 atoms, 36 k-points, further k-points of its own for the field's response, spin-polarised): 1.9 h on 16 vCPUs (Intel Xeon).", "Together these used 238 vCPU-hours."]}}